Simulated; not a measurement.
{"formula": "SrCuGa2", "space_group": "Cmcm", "property": "orbital make-up of the electronic states", "method": {"name": "r²SCAN, with Löwdin's projections of the states", "program": "our DFT code", "known_error": "In our tests on 61 crystals, our DFT code and VASP agreed within 0.05 eV on a centre and 1 point on a share nine times in ten, but another choice of orbitals often changes a share by 10 to 60% of itself, and typically moves a centre by 0.1 eV, or by 0.3 for an early metal's d and 0.7 for a metal's p."}, "notes": ["Our DFT code projects the states on free atoms' orbitals, made orthogonal by Löwdin's method, and our own script averages over energy, so counts and shares are approximate.", "A shell's centre is the mean energy of the middle 80% of its filled states, over all its element's atoms, and its marks are the means around their 10% and 90% points. Its count includes its share of the bonds, so a formally empty shell has one too.", "Energies are from the Fermi level, and states are counted down to −12 eV, or −17 for Ga 4s and Ga 4p. A shell may have gaps between its marks, so its centre is a mean and needn't be a level. Weight in a distant band can pull a mark far out, and the centre too.", "Densities of states are of both spins, and are converged to about 5%, except beside narrow peaks and in dips. Those at the Fermi level are averaged over about 0.1 eV, so beside a steep edge they take in its tail.", "The rest of the states lies in shells that aren't named, such as most elements' outer s, or in no orbital, as between the atoms. Most metals' empty p shells aren't projected on, so their neighbours' counts and shares take in part of that weight.", "The empty d shell of Sr is projected on for the shares, and not for the counts.", "The d shell of Sr is wide enough to take in part of the neighbours' states, so its weight at the Fermi level can be too high."], "structure": {"cell": {"a": 4.081, "b": 11.564, "c": 7.079}, "sites": [["Sr", "4c", 0, 0.0492, 0.25], ["Cu", "4c", 0, 0.7724, 0.25], ["Ga", "8f", 0, 0.3272, 0.0621]], "relaxed_in": "r²SCAN", "starting_structure": "a calculated one from the Alexandria database"}, "values": {"filled_shells": {"Cu 3d": {"electrons_per_atom": 9.7, "centre_eV": -3.5, "lower_mark_eV": -4.2, "upper_mark_eV": -2.7}, "Ga 4s": {"electrons_per_atom": 1.3, "centre_eV": -6.14, "lower_mark_eV": -9.1, "upper_mark_eV": -1.7}, "Ga 4p": {"electrons_per_atom": 2.6, "centre_eV": -2.64, "lower_mark_eV": -6.9, "upper_mark_eV": -0.5}}, "states_at_the_fermi_level_per_eV_per_atom": 0.38, "mean_states_per_eV_per_atom_in_ranges_from_the_fermi_level": {"−1.5 to 0 eV": 0.46, "−0.3 to 0 eV": 0.39, "0 to 0.3 eV": 0.36, "0 to 1.5 eV": 0.32}, "shares_at_the_fermi_level_percent": {"Ga 4p": 52, "Sr 4d": 28, "Ga 4s": 7, "Cu 3d": 7, "the rest": 7}, "states_at_the_fermi_level_per_eV_per_atom_of_its_element": {"Sr 4d": 0.42, "Cu 3d": 0.099, "Ga 4s": 0.053, "Ga 4p": 0.39}}, "ground_state": {"method": "r²SCAN", "program": "our DFT code", "energy_above_hull_meV_per_atom": 47, "magnetic_order": "none"}, "notes_on_the_results": {"notes": ["Within 1.5 eV of the Fermi level the density of states, per eV and atom and averaged over about 0.1 eV, is highest (0.56) at −1.45 eV. Within 1.5 eV of the Fermi level it is lowest (0.25) at +0.70 eV."]}, "run_times": {"this_property": ["Our DFT code, r²SCAN single point with density of states, 2 runs (8 atoms, 405 k-points, 2,890-point k-mesh for the density of states): 25 to 27 s each on 16 vCPUs (AMD EPYC).", "Of these, the runs added for the analysis of the shells (methods run: r²SCAN) used 6.7 vCPU-minutes.", "Of these, the runs added for the analysis of the Fermi level (methods run: r²SCAN) used 7.2 vCPU-minutes.", "A calculation may also rest on runs that weren't added for it."]}}